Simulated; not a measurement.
{"formula": "PrOs2Si2", "space_group": "I4/mmm", "property": "optical response and colour of a metal", "method": {"name": "r²SCAN", "program": "our DFT code", "known_error": "In our tests on 21 metals, its reflectance near 633 nm missed the measured one by 4 percentage points in the median, but by 19 to 28 in copper, TiN and AuAl₂, and in an earlier test by 38 in VN."}, "notes": ["The spectrum is that of independent particles, without local fields or spin–orbit coupling. The free electrons' damping isn't calculated, but taken as 0.1 eV. The transitions between bands are smeared by 0.1 eV, and their lifetimes, which would smooth peaks and dips, are left out.", "A reflectance is a flat surface's at normal incidence, and the colour is that of its mirror reflection in daylight. They and ε are means over polarisations. The film is free-standing and has that mean ε, and the sunlight is AM1.5G. The sphere is far smaller than the wavelength, and a value for a range is a mean over photon energy. The dip is the lowest clear local minimum from 390 to 750 nm, and its place is only rough.", "The 4f electrons of Pr are held in the core, so every transition from or to them is missing.", "The lowest plasmon is taken as the first energy at which ε₁ rises through zero with an ε₂ under 2, or under 5 if that zero is sharp. The strongest peak of energy loss can lie far higher. Over 8 eV ε₁ often grazes zero, so the plasmon can be many eV wide, and another zero could have counted. Its energy hasn't been tested against measurement.", "The remaining notes are on the crystal's structure and ground state.", "Pr is calculated as trivalent, with its 4f electrons held in the core, so their moment and levels are left out. Its PAW file is pslibrary's, regenerated with an added f projector that was set by agreement with VASP.", "The ground state's values with spin–orbit coupling are our DFT code's without it, plus the changes that VASP finds in r²SCAN, since our DFT code can't add it with our PAW files that hold 4f electrons in the core."], "values": {"unscreened_plasma_energy_of_free_electrons_eV": 4.72, "least_unscreened_plasma_energy_over_polarisations_eV": 3.99, "polarisation_of_plasmon_and_onset": "along c", "lowest_plasmon_eV": 17.64, "interband_onset_eV": null, "reflectance_percent": {"450 nm": 37, "550 nm": 38, "633 nm": 40, "650 nm": 41}, "permittivity_at_633_nm": {"ε1": 2.9, "ε2": 10}, "dip_in_reflectance": {"wavelength_nm": 400, "reflectance_percent": 32}, "interband_ε2": {"0.5 eV": 48, "0.75 eV": 29, "1 eV": 18, "1.25 eV": 13, "1.5 eV": 11, "2 eV": 9.8, "3 eV": 9.0, "5 eV": 9.8}, "colour_CIELAB": {"L*": 69, "a*": 0, "b*": 2, "C*": 2}, "sunlight_absorbed_by_an_opaque_piece_percent": 49, "daylight_through_a_10_nm_film_percent": 40, "width_of_hyperbolic_range_eV": 0.0, "absorption_of_a_small_sphere_in_water_um2_per_um3": {"400 to 700 nm": 18, "700 to 1350 nm": 9.1}, "mean_interband_ε2_from_800_to_2500_nm": 21}, "structure": {"cell": {"a": 4.208, "c": 9.938}, "sites": [["Pr", "2a", 0, 0, 0], ["Os", "4d", 0, 0.5, 0.25], ["Si", "4e", 0, 0, 0.3645]], "relaxed_in": "r²SCAN", "starting_structure": "a measured one from the Crystallography Open Database"}, "ground_state": {"method": "r²SCAN", "program": "our DFT code", "energy_above_hull_meV_per_atom": 0, "magnetic_order_without_4f_moments": "none"}, "notes_on_the_results": {"notes": ["The free electrons' plasma energy is 4.72 eV (4.0 across c and 5.9 along c). The plasmon is given for light polarised along c, where the crystal conducts best. That polarisation's ε₁ first rises through zero at 2.46 eV, but with an ε₂ of 7.0 that is too damped to count as a plasmon. The lowest zero that is sharp, or has little loss, is the plasmon at 17.64 eV.", "Up to 8 eV, the mean ε₂ of the transitions between bands has local peaks of 12 at 4.6 eV and 12 at 5.6 eV. For light polarised along c, the ε₂ of the transitions between bands is already over 1 at 0.3 eV, the lowest energy that is looked at, so no onset is given. A clear window, in which it stays under 1 just above the plasmon, is looked for only where the plasmon lies under 5 eV.", "At 633 nm, by axis, ε is 5.1 + 11i across c and −1.6 + 9.1i along c. Depending on the polarisation, it reflects 38% across c and 45% along c, a contrast of 7 points.", "Between 0.5 and 5 eV, a small sphere of it in water absorbs with its most prominent peak at 3.00 eV, where its cross-section for each volume is 21 μm² per μm³ and ε is 3.4 + 5.4i. By 5 eV that cross-section has risen further, to 36. The sphere's plasmon needs ε₁ near −3.5 and a small ε₂.", "From 6.50 eV to 7.50 eV, ε₁ is negative for one polarisation and positive for another, and that is the widest of several such stretches. But to count as hyperbolic it has to be larger in size than ε₂ in both, and no such range is 0.05 eV wide. Within that stretch it comes nearest at 7.01 eV, where ε is 1.3 + 8.6i across c and −1.2 + 8.2i along c."]}, "run_times": {"this_property": ["Our DFT code, r²SCAN single point with independent-particle optics (5 atoms, 600 k-points, 42 empty bands): 2.5 min on 4 vCPUs (AMD EPYC)."]}}